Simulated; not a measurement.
{"formula": "Ag4Au5", "space_group": "I4/mmm", "property": "optical response and colour of a metal", "method": {"name": "r²SCAN", "program": "dft", "known_error": "In our tests on 21 metals, its reflectance near 633 nm missed the measured one by 4 percentage points in the median, but by 19 to 28 in copper, TiN and AuAl₂, and in an earlier test by 38 in VN."}, "notes": ["The spectrum is that of independent particles, without local fields or spin–orbit coupling. The free electrons' damping isn't calculated, but taken as 0.1 eV. The transitions between bands are smeared by 0.1 eV, and their lifetimes, which would smooth peaks and dips, are left out.", "A reflectance is a flat surface's at normal incidence, and the colour is that of its mirror reflection in daylight. They and ε are means over polarisations. The film is free-standing and has that mean ε, and the sunlight is AM1.5G. The sphere is far smaller than the wavelength, and a value for a range is a mean over photon energy.", "r²SCAN puts the filled d bands of Ag and Au too high, so any transitions from them begin too low, in a true metal by some tenths of an eV.", "The lowest plasmon is taken as the first energy at which ε₁ rises through zero with an ε₂ under 2, or under 5 if that zero is sharp."], "caution": "The crystal's structure or ground state is in some doubt; see the notes after the results.", "values": {"unscreened_plasma_energy_of_free_electrons_eV": 8.27, "least_unscreened_plasma_energy_over_polarisations_eV": 7.93, "polarisation_of_plasmon_and_onset": "along c", "lowest_plasmon_eV": null, "interband_onset_eV": null, "reflectance_percent": {"450 nm": 53, "550 nm": 81, "633 nm": 92, "650 nm": 93}, "permittivity_at_633_nm": {"ε1": -15, "ε2": 2.4}, "interband_ε2": {"0.5 eV": 65, "0.75 eV": 20, "1 eV": 7.9, "1.25 eV": 4.1, "1.5 eV": 2.4, "2 eV": 1.6, "3 eV": 4.5, "5 eV": 4.1}, "plasmonic_quality_−ε1/ε2_at_633_nm": 6.0, "colour_CIELAB": {"L*": 92, "a*": -1, "b*": 23, "C*": 23}, "sunlight_absorbed_by_an_opaque_piece_percent": 15, "daylight_through_a_10_nm_film_percent": 57, "width_of_hyperbolic_range_eV": 0.0, "absorption_of_a_small_sphere_in_water_um2_per_um3": {"400 to 700 nm": 39, "700 to 1350 nm": 0.73}, "mean_interband_ε2_from_800_to_2500_nm": 15}, "structure": {"cell": {"a": 10.099, "c": 3.092}, "sites": [["Ag", "8i", 0.3349, 0, 0], ["Au", "2a", 0, 0, 0], ["Au", "8h", 0.3324, 0.3324, 0]], "relaxed_in": "r²SCAN", "starting_structure": "a calculated one from the Alexandria database"}, "ground_state": {"method": "r²SCAN", "program": "dft", "energy_above_hull_meV_per_atom": 56, "magnetic_order": "none"}, "notes_on_the_results": {"notes": ["The free electrons' plasma energy is 8.27 eV (7.9 across c and 8.9 along c). The plasmon is given for light polarised along c, where the crystal conducts best. That polarisation's ε₁ first rises through zero at 5.27 eV, but with an ε₂ of 3.8 that is too damped to count as a plasmon. With such a loss a zero counts only if its width is under a fifth of its energy, and this one's width is more than that energy. That polarisation has no plasmon up to 22 eV.", "Up to 8 eV, the mean ε₂ of the transitions between bands has a local peak of 5.6 at 3.7 eV. For light polarised along c, the ε₂ of the transitions between bands is already over 1 at 0.3 eV, the lowest energy that is looked at, so no onset is given. But it falls under 1 higher up. Counting only energies below 5 eV, it stays there longest from 1.53 eV, and that stretch ends at 1.85 eV.", "Between 0.5 and 5 eV, a small sphere of it in water absorbs with its most prominent peak at 2.70 eV, where its cross-section for each volume is 69 μm² per μm³ and ε is −4.7 + 3.7i for the polarisation that absorbs most. The sphere's plasmon needs ε₁ near −3.5 and a small ε₂.", "From 5.28 eV to 5.53 eV, ε₁ is negative for one polarisation and positive for another. But to count as hyperbolic it has to be larger in size than ε₂ in both, and no such range is 0.05 eV wide. Within that stretch it comes nearest at 5.41 eV, where ε is −0.12 + 3.8i across c and 0.11 + 3.6i along c.", "The remaining notes are on the crystal's structure and ground state.", "Another structure of this formula, one from Alexandria in space group I4/mmm too, with much the same sites, lies 45 meV per atom below the crystal."]}, "run_times": {"this_property": ["r²SCAN single point with independent-particle optics (9 atoms, 375 k-points, 135 bands, k·p interpolation between the k-points): 2.9 min on 4 vCPUs (Intel Xeon)."]}}